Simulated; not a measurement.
{"formula": "Ta2Ni3Ir3", "space_group": "Pmmm", "property": "plasma frequency and Fermi velocity", "method": {"name": "r²SCAN", "program": "The DFT code and BoltzTraP2 26.3.1", "known_error": "In our tests on 28 metals, its plasma frequencies missed the measured ones by 13% in the median and were mostly too high, most of all in the magnets Fe and FeSn, at 1.7 and 2.6 times the measured."}, "notes": ["BoltzTraP2 interpolated the bands from 810 irreducible k-points. The sums over the Fermi surface are at 300 K, without spin–orbit coupling. The plasma frequency is Drude's, unscreened. All electrons are taken to have one mean free path λ, which isn't calculated. Correlations that make electrons heavier are left out."], "structure": {"cell": {"a": 3.711, "b": 3.823, "c": 7.635}, "sites": [["Ta", "2q", 0, 0, 0.2451], ["Ni", "1b", 0.5, 0, 0], ["Ni", "1e", 0, 0.5, 0], ["Ni", "1g", 0, 0.5, 0.5], ["Ir", "1d", 0.5, 0, 0.5], ["Ir", "2t", 0.5, 0.5, 0.2416]], "relaxed_in": "r²SCAN", "starting_structure": "a calculated one from the Alexandria database"}, "values": {"plasma_frequency_eV": 3.44, "rms_fermi_velocity_1e5_m_per_s": 3.98, "resistivity_times_mean_free_path_1e-16_ohm_m2": 19.7, "lowest_plasma_frequency_eV": 3.26, "highest_plasma_frequency_eV": 3.55, "resistivity_times_mean_free_path_along_best_axis_1e-16_ohm_m2": 18.6, "resistivity_times_mean_free_path_along_worst_axis_1e-16_ohm_m2": 21.6}, "ground_state": {"method": "r²SCAN", "program": "dft", "energy_above_hull_meV_per_atom": 33, "magnetic_order": "none"}, "notes_on_the_results": {"notes": ["The plasma frequency is 3.55 eV along a, 3.50 along b and 3.26 along c, with a root mean square of 3.44. On their own k-mesh, these sums have 0.39 states per eV and atom at the Fermi level.", "The resistivity times λ is 18.6 × 10⁻¹⁶ Ω m² along b, 19.3 along a and 21.6 along c, with a harmonic mean of 19.7."]}, "run_times": {"this_property": ["r²SCAN single point with band energies (8 atoms, 432 k-points, bands at 125 k-points): 21 s on 4 vCPUs (AMD EPYC).", "r²SCAN single point with band energies, 4 runs (8 atoms, 432 k-points): from 8 s (bands at 322 k-points) to 14 s (bands at 320 k-points) on 16 vCPUs (AMD EPYC), summing to 46 s.", "BoltzTraP2, band interpolation and Boltzmann transport, 3 runs (8 atoms): from 5 s (7 bands, 125 irreducible k-points) to 10 s (8 bands, 810 irreducible k-points) on 4 vCPUs (AMD EPYC), summing to 21 s.", "Together these used 15 vCPU-minutes."]}}